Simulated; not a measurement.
{"formula": "Na5PS4F2", "space_group": "Amm2", "property": "spin–orbit splittings at the band edges", "method": {"name": "r²SCAN with spin–orbit coupling", "program": "dft", "known_error": "In our tests on 11 semiconductors with no atom heavier than tellurium, r²SCAN's split-off energies were typically 5% under the measured ones (in Carrier and Wei, arXiv:cond-mat/0403409), while its gaps are usually too narrow, and its spin splittings have had only one test against measurement (Sakano et al., arXiv:1205.3005)."}, "notes": ["The bands, and so the gap, were made self-consistent with spin–orbit coupling, with no atom moved.", "Coordinates of k are in the reciprocal axes of the conventional cell.", "The remaining notes are on the crystal's structure and ground state.", "The gap in r²SCAN is typically 20 to 30% too narrow, by our tests."], "values": {"r²SCAN_gap_without_the_coupling_eV": 2.92, "r²SCAN_gap_with_the_coupling_eV": 2.92, "valence_top_at": "zone-boundary point k = (0.5, 1, 0)", "conduction_bottom_at": "near k = (0, 1, 0.21)", "valence_spin_splitting_meV": 0, "valence_spin_splitting_coefficient_α_eV_Å": "under 0.05", "conduction_spin_splitting_meV": 0}, "structure": {"cell": {"a": 7.273, "b": 10.63, "c": 6.154}, "sites": [["Na", "2a", 0, 0, 0], ["Na", "8f", 0.2162, 0.2144, 0.3815], ["P", "2b", 0.5, 0, 0.8698], ["S", "4c", 0.266, 0, 0.6815], ["S", "4e", 0.5, 0.1542, 0.0686], ["F", "4d", 0, 0.1957, 0.1212]], "relaxed_in": "r²SCAN", "starting_structure": "a calculated one, made by putting other elements into a structure from the Materials Project or the Crystallography Open Database and relaxing it with the learned potential PET-OMat"}, "ground_state": {"method": "r²SCAN", "program": "dft", "energy_above_hull_meV_per_atom": 38, "magnetic_order": "none"}, "notes_on_the_results": {"notes": ["Without the coupling, neither edge is a threefold level that lies clear of the other bands, so no split-off energy is given.", "Spins at the valence edge: the band's two branches lie within 1 meV of each other. Near the zone-boundary point k = (0.5, 1, 0) they have no splitting that is linear in k, or one with a coefficient under 0.05 eV Å. The fit gives about 0.016, which is too small to be resolved here.", "Spins at the conduction edge: the band's two branches lie within 1 meV of each other. The edge is a valley away from the k-points at which time reversal makes them meet, so it has no linear coefficient."]}, "run_times": {"this_property": ["r²SCAN+SOC single point with band energies (12 atoms, 48 k-points, with a search for the band edges over many further k-points): 43 s on 16 vCPUs (Intel Xeon)."]}}